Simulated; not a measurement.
{"step": "CH3CH(CH3)OH* → CH3C(CH3)OH* + H*", "face": "Mo(110)", "about": "Part of a network of reactions for the thermal atomic layer deposition of Mo on itself. The slab was cut from the crystal at rev-vdW-DF2's lattice (a = 3.149 Å), and is 6.7 Å thick, with its lowest 50% of atoms held. In rev-vdW-DF2's tests of this slab with Cl, CO and an adatom, a finer k-mesh than the energies' moved an energy of adsorption by up to 0.03 eV (1.5%), a wider cell (where the site was the same) by 0.02 eV (0.8%), and more held layers by 0.02 eV (0.9%), where the percentages are of those energies' mean size. ", "method": "Plane-wave PAW DFT in our DFT code. rev-vdW-DF2 made the structures and vibrations, from starts that learned potentials proposed, and r²SCAN+rVV10, optB88-vdW and RPBE are single points on those structures. optB88-vdW is close kin to rev-vdW-DF2, so their agreement shows little, and RPBE has no dispersion, so it binds large fragments too weakly. A star marks what is adsorbed. Each fragment is alone in its cell on a clean face, where a film that grows is crowded and rough. Energies are electronic, with no zero-point energy unless they say so. The slab is Mo64, with its lowest 32 atoms held, in a cell of 1.12 nm² by 25 Å, with a dipole correction. Its k-mesh is 2×2 shifted for structures and 3×3 for energies, which are extrapolated from a Gaussian smearing of 0.2 eV. Each energy had a search for lower electronic states. rev-vdW-DF2's also tested for a magnet, and the other methods have spin only where it found one. Wavenumbers are with the slab held still, so by the reduced mass the stretch of a bond to one of its atoms is too low, by up to about half where that atom is much the lighter. Reactants and products are each at their lowest found, and apart, from runs that aren't among those timed here. Free molecules and solids were relaxed in rev-vdW-DF2 too, in cells and meshes of their own, and each method has one cutoff for them and the slab. Atoms count as bonded within 1.22 times the sum of their covalent radii plus 0.1 Å, and hollows of different stacking aren't told apart.", "search": "The learned potential PET-MAD began 18 scans and 40 guesses with the bonds half made, and refined the lowest, which it also tried at 24 other places. Another learned potential climbed from 32 copies of the lowest tops. DFT tried 4 of the lowest paths, and a lower one may exist. Moves between sites and conformers are taken to be faster than the step. One calculator jumped between all these structures, which is the likely cause of any warning on its trajectory's energy.", "known_errors": ["Against 15 barriers of small molecules on Ru, Rh, Ir and NiAl, derived from measurements (three are those of functionals that match molecular beams, one of them RPBE), the mean absolute error was 0.41 eV (46% of the mean size) in rev-vdW-DF2, 0.50 (55%) in r²SCAN+rVV10, 0.35 (39%) in optB88-vdW and 0.16 (18%) in RPBE. On average rev-vdW-DF2 put the 7 from the gas 0.56 eV (77%) too low, the 5 splittings on the surface 0.29 eV (31%) too low and the 3 recombinations 0.28 eV (22%) too high. In rev-vdW-DF2, 29 differences between them of over 0.2 eV (0.87 on average) were 58% off, and 86% had the right sign. So rev-vdW-DF2 missed our pass mark (0.2 eV and 25%, with differences under 50% off and 85% right in sign). RPBE met it. Trends between faces are barely tested. No measured case had a halogen, a precursor or a large ligand, or was on Mo or a silicide.", "A random 162 steps were searched again on PET-MAD alone, about three times as hard and from another seed. In rev-vdW-DF2 its top was over 0.1 eV lower (about 14% of a typical barrier) in 24, and that much higher in 11. Only 10 of the lower ones were converged saddles that lead to the products, and those were at most 0.5 eV lower.", "As a test of the program alone, VASP made r²SCAN+rVV10 single points on the same structures for 1099 steps of smaller fragments without spin. Its barriers differed from our DFT code's by a mean 0.004 eV (0.6% of their mean size), and by at most 0.03."], "outcome": "The top is a saddle that was converged on DFT's forces, with a negative curvature along its mode. DFT relaxations from its two sides gave the structures before and after it. Those could stop at 0.05 eV/Å, so either may be a shelf and no true minimum.", "top_above_the_reactants_eV": {"rev-vdW-DF2": 0.88, "r²SCAN+rVV10": 0.92, "optB88-vdW": 0.95, "RPBE": 1.1, "range": "0.22 eV, 23% of their mean size (0.07 eV without RPBE)"}, "top_above_the_free_molecule_eV": {"rev-vdW-DF2": -0.15, "r²SCAN+rVV10": -0.27, "optB88-vdW": -0.13, "RPBE": 0.97, "range": "1.24 eV, 326% of their mean size (0.14 eV without RPBE)", "signs": "differ, but only by RPBE's"}, "reaction_energy_eV": {"rev-vdW-DF2": -0.2, "r²SCAN+rVV10": -0.26, "optB88-vdW": -0.16, "RPBE": 0.18, "range": "0.44 eV, 220% of their mean size (0.10 eV without RPBE)", "signs": "differ, but only by RPBE's"}, "rates": {"about": "By transition-state theory, at kT/h over the highest in free energy of the top and the two sides, with no tunnelling, diffusion or count of equivalent paths. Where two fragments meet, a constant is per site, and is to be multiplied by both coverages. The adsorbate's atoms vibrate harmonically on a rigid slab, with imaginary modes and those under 50 cm⁻¹ raised to that, which understates the entropy of what is loosely bound.", "°C": [200, 300, 400], "forward": {"rev-vdW-DF2_zero_point_change_to_the_top_eV": -0.19, "rev-vdW-DF2_prefactor_over_the_top_at_300_°C_per_s": "2.4e+12", "log10_rate_constant_per_s": {"rev-vdW-DF2": [5.0, 6.3, 7.3], "r²SCAN+rVV10": [4.6, 6.0, 7.0], "optB88-vdW": [4.2, 5.7, 6.8], "RPBE": [2.6, 4.4, 5.7], "range": [2.4, 1.9, 1.6], "range_without_RPBE": [0.8, 0.6, 0.5]}}, "backward": {"rev-vdW-DF2_zero_point_change_to_the_top_eV": 0.0, "rev-vdW-DF2_prefactor_over_the_top_at_300_°C_per_s": "2.5e+13", "log10_rate_constant_per_s": {"rev-vdW-DF2": [1.8, 3.9, 5.4], "r²SCAN+rVV10": [0.7, 3.0, 4.6], "optB88-vdW": [1.5, 3.6, 5.1], "RPBE": [3.5, 5.3, 6.6], "range": [2.8, 2.3, 2.0], "range_without_RPBE": [1.1, 0.9, 0.8]}}, "from_the_gas": {"about": "Of an ideal gas that is trapped at every collision, and then either leaves or takes this step, on 15 sites a nm².", "collisions_per_site_and_s_at_10_Pa": [10000.0, 9500.0, 8700.0], "log10_chance_per_collision": {"rev-vdW-DF2": [-1.6, -1.9, -2.2], "r²SCAN+rVV10": [-0.4, -0.9, -1.2], "optB88-vdW": [-1.8, -2.1, -2.3], "RPBE": [-13.4, -11.7, -10.5], "range": [13.0, 10.8, 9.3], "range_without_RPBE": [1.4, 1.2, 1.1]}}}, "in_rev-vdW-DF2": {"apart": {"CH3CH(CH3)OH*": "O to 2 Mo", "CH3C(CH3)OH*": "C to 1 Mo; O to 2 Mo", "H*": "H to 3 Mo"}, "along_the_path": {"before": {"eV_against_the_top_on_the_structures_mesh": -0.81, "parting_C5–H6_Å": 1.11, "bonded": "O to 1 Mo"}, "top": {"eV_against_the_top_on_the_structures_mesh": 0.0, "parting_C5–H6_Å": 1.51, "bonded": "C to 1 Mo; H to 1 Mo; O to 1 Mo"}, "after": {"eV_against_the_top_on_the_structures_mesh": -1.02, "parting_C5–H6_Å": 2.61, "bonded": "C to 1 Mo; H to 3 Mo; H to 1 Mo; O to 1 Mo"}}, "at_the_top": {"bonds_to_the_slab_Å": {"C5–Mo(s)": [2.54], "H6–Mo(s)": [1.81], "O11–Mo(s)": [2.24]}, "own_bonds_Å": {"C1–C5": 1.52, "C5–C7": 1.52, "C5–O11": 1.47}, "bader_charge_e": -0.36, "bader_charges_e": {"C1": 0.01, "C5": 0.24, "C7": 0.03, "O11": -1.08}, "work_function_eV": {"clean": 4.84, "with_it": 4.05}, "d_band_centre_of_the_bonded_atoms_when_clean_eV": -0.21, "largest_move_of_a_slab_atom_Å": 0.12, "wavenumbers_cm-1": "1051i 56 96 100 181 216 246 258 296 381 386 436 506 553 738 887 915 972 1038 1076 1116 1247 1332 1356 1383 1409 1431 1436 1759 2852 2900 2907 2972 3013 3020 3507", "structure_Å": "C1 0.00 0.00 3.54; H2 0.39 -0.41 4.48; H3 -0.86 -0.61 3.20; H4 -0.37 1.02 3.72; C5 1.11 0.04 2.49; H6 0.02 0.32 1.47; C7 2.29 0.84 3.02; H8 2.07 1.91 3.02; H9 2.53 0.52 4.05; H10 3.20 0.68 2.41; O11 1.57 -1.33 2.25; H12 0.89 -1.98 2.53; Mo(s) 1.05 0.82 0.07; Mo(s) 2.04 -1.77 0.10"}}, "notes": ["No barrier was sought between the gas and its adsorbed state."], "run_times": ["a search for a fragment's poses with the learned potential PET-MAD (76 atoms): 435 s on 16 vCPUs (AMD EPYC).", "a search for a step's saddles with the learned potential PET-MAD (76 atoms): 716 s on 16 vCPUs (AMD EPYC).", "rev-vdW-DF2 search for a saddle and its ends in our DFT code, with the learned potential PET-MAD choosing the steps, 2 runs (76 atoms): 503 to 1,024 s each on 16 vCPUs (AMD EPYC).", "rev-vdW-DF2 relaxation of a slab in our DFT code (64 atoms): 29 s on 16 vCPUs (AMD EPYC).", "rev-vdW-DF2 single point on a slab in our DFT code, with a search for lower electronic states, 3 runs (64 to 76 atoms): 20 to 310 s each on 16 vCPUs (AMD EPYC).", "r²SCAN+rVV10 single point on a slab in our DFT code, with a search for lower electronic states, 2 runs (64 to 76 atoms): 166 to 211 s each on 16 vCPUs (AMD EPYC).", "optB88-vdW single point on a slab in our DFT code, with a search for lower electronic states, 2 runs (64 to 76 atoms): 41 to 61 s each on 16 vCPUs (AMD EPYC).", "RPBE single point on a slab in our DFT code, with a search for lower electronic states, 2 runs (64 to 76 atoms): 45 to 51 s each on 16 vCPUs (AMD EPYC).", "searches for saddles and their ends with a learned potential, and not DFT (76 atoms): 17 s on one shared H100.", "rev-vdW-DF2 force constants of an adsorbate by finite differences in our DFT code, 2 runs (76 atoms): 597 to 836 s each on 16 vCPUs (AMD EPYC)."]}